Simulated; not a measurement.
{"formula": "RbVP2S7", "space_group": "C2", "property": "surface energy and band edges", "of": {"face": "(1 0 -1)", "termination": "P, with S at 0.09 Å beneath it as cut"}, "method": {"name": "r²SCAN+rVV10 on a slab, with HSE06 for the band edges that are marked so", "program": "dft", "known_error": "Magnets with a gap are untested, and on ten faces of other crystals ionisation energies were on average 0.8 eV too low in r²SCAN and 0.4 eV off in HSE06, and up to 1.7 and 1.1 too low."}, "notes": ["The band edges are the crystal's own, and leave out the face's states in the gap.", "The moments are sizes, for each element's outermost atoms, however deep those lie. Each is within a sphere whose radius is about 0.4 of its atom's shortest bond, so a change in that bond at the face changes the value by that alone.", "The cut breaks 6.3 Rb–S (3.43 to 3.64 Å), 2.1 P–S (2.03 Å) and 2.1 V–S (2.47 Å) bonds per nm², for the two new faces together.", "The slab's atoms weren't shaken in DFT, so any distortion that orders the orbitals at the face may have been missed. In our tests with a U on six faces whose ions have a choice of orbitals, shaking lowered two surface energies, by 12 and 23%.", "The slab is bare and stoichiometric. A learned potential (PET-OMat) chose its cut and starting positions, from which r²SCAN+rVV10 relaxed it, with its middle held. A reconstruction may have been missed.", "The remaining notes are on the crystal's structure and ground state.", "Without a U, the gap in r²SCAN+rVV10 of a compound with moments on an open d shell can be several times too narrow.", "r²SCAN+rVV10 can choose the wrong magnetic order, or give one to a crystal that really has none."], "caution": "Some of these results are doubtful; see the notes after them.", "structure": {"cell": {"a": 8.589, "b": 9.572, "c": 6.431, "beta": 97.83}, "sites": [["Rb", "2a", 0, 0, 0], ["V", "2b", 0, 0.3837, 0.5], ["P", "4c", 0.198, 0.7398, 0.5851], ["S", "2b", 0, 0.875, 0.5], ["S", "4c", 0.1322, 0.5672, 0.7286], ["S", "4c", 0.1602, 0.3589, 0.2116], ["S", "4c", 0.1915, 0.221, 0.6732]], "relaxed_in": "r²SCAN+rVV10", "starting_structure": "a calculated one from the Materials Project", "slab": {"atoms": 66, "thickness_A": 16.4, "surface_cell": {"a": 9.57, "b": 10.0, "gamma": 90.0}}}, "values": {"surface_energy_J_per_m2": 0.49, "ionisation_energy_eV": 5.56, "electron_affinity_eV": 4.72, "ionisation_energy_hse06_eV": 6.41, "electron_affinity_hse06_eV": 3.98, "gap_at_face_eV": 0.63, "empty_surface_states_below_conduction_bottom_eV": 0.22, "tensile_surface_stress_averaged_over_directions_N_per_m": 0.0, "outer_atoms_move_out_from_slab_middle_A": {"P": 0.23}, "moment_within_spheres_of_topmost_atoms_μB": {"V": 0.0}, "their_moment_within_spheres_in_the_crystal_μB": {"V": 1.69}}, "ground_state": {"method": "r²SCAN+rVV10", "program": "dft", "energy_above_hull_meV_per_atom": 0, "magnetic_order": "antiferromagnetic"}, "notes_on_the_results": {"notes": ["Relaxing moves S atoms by up to 2.3 Å, so the values are of a face that has rearranged, and may no longer end as it was cut.", "The slab was started in the crystal's magnetic order, and no other was tried at the face. Some V atoms near a face lost over 1.5 μB. That may be real, but the run may also have settled in a higher state, which would make its values false.", "Another cut of this face gives 0.33 J/m²."]}, "run_times": {"this_property": ["The learned potential PET-OMat, first guess at the structure, which DFT may not use (22 atoms): 13 s on 4 vCPUs (Intel Xeon).", "The learned potential PET-OMat, screening and relaxations of candidate slabs, 4 runs (at most 96 atoms): from 1.7 min (1 face) to 7.9 min (14 faces) on 16 vCPUs (AMD EPYC), summing to 14 min.", "r²SCAN+rVV10 relaxation in a fixed cell, 10 runs (spin-polarised, cell with vacuum): from 2.3 min (44 atoms, 9 k-points, 7 steps) to 8.9 min (66 atoms, 9 k-points, 8 steps) on 16 vCPUs, summing to 48 min.", "r²SCAN+rVV10 relaxation in a fixed cell, 2 runs (110 atoms, 16 k-points, spin-polarised, cell with vacuum): 8.8 min (5 steps) and 15 min (9 steps) on 32 vCPUs (Intel Xeon).", "r²SCAN+rVV10 single point, 24 runs (spin-polarised): from 11 s (22 atoms, 63 k-points) to 26 min (110 atoms, 25 k-points, cell with vacuum) on 16 vCPUs, summing to 1.7 h.", "r²SCAN+rVV10 single point, 2 runs (110 atoms, 25 k-points, spin-polarised, cell with vacuum): 8.5 to 13 min each on 32 vCPUs (Intel Xeon).", "r²SCAN+rVV10 single point with band energies, 5 runs (spin-polarised): from 10 s (22 atoms, 16 k-points, bands at 1 k-point) to 7.0 min (66 atoms, 9 k-points, bands at 14 k-points, cell with vacuum) on 16 vCPUs (Intel Xeon), summing to 17 min.", "r²SCAN+rVV10 single point with band energies, 2 runs (110 atoms, 25 k-points, bands at 14 k-points, spin-polarised, cell with vacuum): 14 to 16 min each on 32 vCPUs (Intel Xeon).", "HSE06 single point with band energies (22 atoms, 16 k-points, bands at 1 k-point, spin-polarised): 51 s on 16 vCPUs (Intel Xeon).", "HSE06 single point, 5 runs (4 k-points, spin-polarised, cell with vacuum): from 3.9 min (44 atoms) to 20 min (66 atoms) on 16 vCPUs (Intel Xeon), summing to 52 min.", "Together these used 103 vCPU-hours.", "These runs were for 7 cuts of its faces together."]}}